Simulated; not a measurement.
{"formula": "BaMoF6", "space_group": "R-3", "property": "effective masses", "method": {"name": "r²SCAN+U without spin–orbit coupling or phonons, as the bare bands' conductivity masses, averaged over each edge's carriers at 300 K", "program": "The DFT code and BoltzTraP2 26.3.1"}, "notes": ["A carrier's mass is the harmonic mean over directions.", "The distance to the next band is the least at one k-point, among the states within 0.1 eV of the edge.", "A density-of-states mass is that of one band with both spins which would hold as many carriers.", "The moments are held in their order, which a real crystal may have lost at 300 K. Another order, even of nearly the same energy, can halve or double a heavy mass.", "These masses can depend strongly on the U, and with the same U two codes differed by a quarter in one of our tests. Real carriers in such a crystal may hop as small polarons, which are left out.", "Coordinates of k are in the reciprocal axes of the conventional cell.", "The remaining notes are on the crystal's structure and ground state.", "The gap in r²SCAN+U may be too narrow, but a U on Mo or W can also open a gap in a crystal that is really a metal.", "r²SCAN+U can choose the wrong magnetic order, or give one to a crystal that really has none."], "caution": "Some of these results are doubtful; see the notes after them.", "values": {"electron_mass_mₑ": 35, "electron_masses_by_direction_mₑ": {"in the ab plane": 49, "along c": 22}, "electron_density_of_states_mass_mₑ": 9.8, "effective_density_of_conduction_states_at_300_K_per_cm3": 7.7e+20, "conduction_bottom_at": "Γ", "distance_to_the_next_conduction_band_of_its_spin_eV": 3.22, "distance_to_the_conduction_bottom_of_the_other_spin_eV": 1.14, "hole_mass_mₑ": 16, "hole_masses_by_direction_mₑ": {"in the ab plane": 20, "along c": 12}, "hole_density_of_states_mass_mₑ": 14, "effective_density_of_valence_states_at_300_K_per_cm3": 1.4e+21, "valence_top_at": "zone-boundary point k = (0, 0, 1.5)", "distance_to_the_next_valence_band_of_its_spin_eV": 0.0, "distance_to_the_valence_top_of_the_other_spin_eV": "over 3"}, "structure": {"cell": {"a": 5.494, "c": 16.28}, "sites": [["Ba", "3a", 0, 0, 0], ["Mo", "3b", 0, 0, 0.5], ["F", "18f", -0.0393, 0.2625, 0.5733]], "relaxed_in": "r²SCAN+U (U = 2.7 eV on Mo)", "starting_structure": "a guess, made by putting other elements into another crystal's structure, and relaxing or resizing it with learned potentials"}, "ground_state": {"method": "r²SCAN+U", "program": "dft", "energy_above_hull_meV_per_atom": 66, "magnetic_order": "ferromagnetic", "kind_of_order_is_decided_in_this_method": false}, "notes_on_the_results": {"notes": ["Holes, whose edge lies at the zone-boundary point k = (0, 0, 1.5): 19.9 mₑ in the ab plane and 11.6 along c, with a harmonic mean of 16.1. Their density-of-states mass, that of one band with both spins which would hold as many carriers as all their valleys do, is 14.4 mₑ. Two bands of one spin meet at the edge, to within 5 meV. The other spin's edge lies about 3.02 eV lower.", "The remaining notes are on the crystal's structure and ground state.", "The crystal lies 66 meV per atom above another structure of this formula, one built by analogy with a form of BaCrF₆, in space group P-1.", "The magnetic order is undecided, since the lowest states are too close to rank with confidence.", "The gap depends on the order: in r²SCAN+U and on the same k-points, another state, with opposed spins and no net moment, has a gap that is 0.11 eV wider."], "on_the_method": {"known_error": "We have no test on magnets or on bands as narrow as its electrons' and holes', whose masses depend strongly on the functional and the U, and whose real carriers often hop as small polarons."}}, "run_times": {"this_property": ["r²SCAN+U single point with band energies, 4 runs (8 atoms, 392 k-points, spin-polarised): from 15 s (bands at 74 k-points) to 23 s (bands at 320 k-points) on 16 vCPUs (AMD EPYC), summing to 80 s.", "BoltzTraP2, band interpolation and Boltzmann transport (8 atoms, 3 bands, 295 irreducible k-points): 7 s on 4 vCPUs (AMD EPYC).", "Together these used 22 vCPU-minutes."]}}